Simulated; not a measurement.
{"formula": "Gd4N2S3", "space_group": "C2/m", "property": "refractive index and optical absorption", "method": {"name": "r²SCAN by independent particles, moved to HSE06's gap, without excitons, local fields, phonons or spin–orbit coupling", "program": "dft", "known_error": "We have no test on magnets, and in our tests on 54 other crystals with direct gaps over 1.2 eV, it missed the refractive index measured below the gap by 3% on average."}, "notes": ["In a magnet one shift for all transitions is crude, and those within an ion's own shell, which colour many such crystals, are missing. r²SCAN misplaces the f levels of Gd, so the transitions from or to them are unreliable.", "The onsets share the error of HSE06's gap. In our tests on 150 semiconductors to which it gave 1 to 4 eV, HSE06 missed the measured gap by 0.3 eV on average, and was up to about 1 eV too narrow in ionic ones.", "Coordinates of k are in the reciprocal axes of the conventional cell.", "The remaining notes are on the crystal's structure and ground state.", "The gap in r²SCAN is typically 20 to 30% too narrow, by our tests.", "r²SCAN can choose the wrong magnetic order, or give one to a crystal that really has none."], "caution": "The crystal's structure or ground state is in some doubt; see the notes after the results.", "values": {"refractive_index_at_long_wavelengths": 2.45, "electronic_permittivity": 6.0, "refractive_index_at_589_nm": 2.6, "refractive_index_at_589_nm_by_polarisation": {"at 53° from c": 2.58, "at 14° from a": 2.61, "along b": 2.63}, "birefringence_at_long_wavelengths": 0.036, "birefringence_at_589_nm": 0.049, "abbe_number": null, "onset_of_direct_absorption_at_1_per_μm_eV": 3.1, "onset_above_band_gap_eV": 0.87, "onset_of_direct_absorption_at_10_per_μm_eV": 3.53, "direct_absorption_at_589_nm_per_μm": 0, "efficiency_of_an_ideal_solar_cell_0.5_μm_thick_by_direct_absorption_percent": 5.8}, "structure": {"cell": {"a": 13.08, "b": 3.879, "c": 10.012, "beta": 129}, "sites": [["Gd", "4i", 0.2437, 0, 0.353], ["Gd", "4i", 0.437, 0, 0.1445], ["N", "4i", 0.3547, 0, 0.6396], ["S", "2a", 0, 0, 0], ["S", "4i", 0.1698, 0, 0.7803]], "relaxed_in": "r²SCAN", "starting_structure": "a calculated one, made by putting other elements into a structure from the Materials Project or the Crystallography Open Database and relaxing it with the learned potential PET-OMat"}, "ground_state": {"method": "r²SCAN", "program": "dft", "energy_above_hull_meV_per_atom": 0, "magnetic_order": "antiferromagnetic"}, "notes_on_the_results": {"notes": ["Every transition is moved up by 0.59 eV, which makes the least direct gap 2.27 eV, as in HSE06. The band gap in HSE06 is 2.22 eV, and without phonons nothing is absorbed between the two.", "The transition across r²SCAN's least direct gap, at the zone-boundary point k = (1, 0, −0.5), is weak: its Kane energy 2|p|²/m is 0.12 eV, as a mean over polarisations. The first transition at that point whose mean Kane energy is 1 eV or more lies 1.50 eV higher.", "Direct absorption that is under 1 per μm, but can still matter in a thick piece, begins at the least direct gap of 2.27 eV.", "Some polarisation reaches 1 per μm at 3.07 eV, and at 3.43 eV all of them do, a spread of 0.36 eV. The first polarisation lies at 25° from a and the last at 61° from c, 86° apart.", "Up to 9 eV, the mean ε₂, smoothed by 0.1 eV, has a peak of 8.2 at 5.6 eV.", "The mean index rises by 0.1354 from 656 to 486 nm, for an Abbe number of 11.8, which doesn't count, since the crystal absorbs at or near those wavelengths.", "Sunlight (AM1.5G) offers 10.3 mA/cm² above the band gap of 2.22 eV, of which a film 500 nm thick on a mirror, with no reflection at its front, absorbs 3.3. With only the radiative loss of a perfect absorber with that gap, a film's efficiency would be 5.8%.", "The remaining notes are on the crystal's structure and ground state.", "Learned potentials relaxed some other structures of this formula and put them higher, and DFT didn't calculate them, so one may still be lower."]}, "run_times": {"this_property": ["HSE06 single point with band energies (9 atoms, 40 k-points, bands at 3 k-points, spin-polarised): 43 s on 16 vCPUs (AMD EPYC).", "r²SCAN single point with independent-particle optics (9 atoms, 200 k-points, 100-point k-mesh for the optics, 136 bands, k·p interpolation between the k-points, spin-polarised): 35 s on 16 vCPUs (AMD EPYC).", "r²SCAN single point with independent-particle optics (9 atoms, 200 k-points, 1 k-point for the optics, 64 empty bands, spin-polarised): 28 s on 16 vCPUs (AMD EPYC).", "Together these used 28 vCPU-minutes."]}}